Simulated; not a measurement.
{"material": "amorphous Ti₄₂Bi₃₃Nb₂₅ oxide", "family": "optical oxide films and glasses", "design": {"base": "Ti", "second": "Bi", "second_percent": 33, "third": "Nb", "third_percent": 25, "fourth": null, "fourth_percent": 0}, "nominal_atomic_percent": {"Bi": 11.15, "Nb": 8.45, "O": 66.22, "Ti": 14.19}, "method": "One cell of this glass, which learned potentials quenched from the melt and DFT then relaxed. One cell's values scatter about the glass's. Springs kept the hot anions from pairing. So fast a quench leaves more disorder than a real glass has, and the composition may really crystallise or unmix. VASP then calculated the cells in r²SCAN+rVV10 at one k-point, without spin. A learned potential proposes how the ions follow a strain or a field, and directions in which it slides are pinned. That can leave one cell's modulus a fifth too high. The moduli are Voigt's averages, an upper bound. Neighbours are counted within 1.32 times the cation's usual distance to its three nearest anions, and their means are over the cations. The mean bond length averages each kind of bond's median. The formation energy is from the elements' crystals and molecules, with no correction. The electrons' responses are plain r²SCAN's. The spectrum is of independent electrons on a finer mesh, with the empty bands raised by HSE06's shift. Tauc's line is fitted where α is 30,000 to 200,000 per cm, and no gap is given where it ends well below the cells' lowest transitions. The index is at 633 nm, from ε∞ in a finite field, with that spectrum's dispersion.", "check_against_measurements": {"summary": "Against measurements on dense films and bulk glasses of oxides and oxynitrides, this method's mean error, and its root-mean-square error in a change, were: density 1% low and 5% (45 cases); Young's modulus 18% low and 21% (29 cases); index 1% high and 3% (34 cases); dielectric constant κ 3% low and 37% (76 cases); Tauc gap 13% low and 23% (31 cases, and 1 with no value). Over amorphous materials of all sorts, they were 1% high and 2% for 50 bond lengths, and 1% high and 13% for 53 coordination numbers. No formation energy or thermal conductivity was compared.", "properties": {"density": {"bar": "met", "least_change_taken_as_resolved": "12%"}, "Young's modulus": {"bar": "missed, with an error in a change of 21% (23% among films), against a bar of 11% and 64% for predicting no change", "least_change_taken_as_resolved": "26%"}, "refractive index": {"bar": "missed, with an error in a change of 4.1% among films, against a bar of 3.5% and 19% for predicting no change", "least_change_taken_as_resolved": "7%"}, "dielectric constant κ": {"bar": "missed, with an error in a change of 37% (45% among films), against a bar of 15% and 90% for predicting no change", "least_change_taken_as_resolved": "57%"}, "Tauc gap": {"bar": "missed, with an error in a change of 23%, against a bar of 9% and 39% for predicting no change", "least_change_taken_as_resolved": "26%"}, "mean bond length": {"bar": "missed, with an error in a change of 2.7% among films, against a bar of 2% and 22% for predicting no change", "least_change_taken_as_resolved": "4%"}, "mean coordination number": {"bar": "missed, with an error in a change of 13% (15% among films), against a bar of 10% and 69% for predicting no change", "least_change_taken_as_resolved": "17%"}}}, "atoms_in_the_cell": {"Bi": 12, "Nb": 8, "O": 68, "Ti": 15}, "density_g_per_cm3": 6.198, "youngs_modulus_gpa": 93.059, "mean_coordination": 5.914, "mean_bond_length_angstrom": 2.101, "formation_energy_ev_per_atom": -2.631, "bulk_modulus_gpa": 75.81, "shear_modulus_gpa": 35.918, "failures": [], "structure_from_the_learned_potential": {"cubic_cell_side_angstrom": 11.097, "positions_angstrom": {"Bi": [[3.23, 5.505, 9.707], [0.759, 8.053, 3.771], [10.583, 4.062, 4.203], [7.704, 1.479, 6.148], [7.235, 11.041, 10.126], [0.207, 6.24, 0.761], [6.005, 3.325, 0.565], [2.902, 3.547, 3.217], [3.341, 0.297, 1.276], [8.306, 7.531, 10.825], [10.61, 7.231, 7.823], [2.953, 9.027, 9.829]], "Nb": [[9.29, 1.516, 1.745], [1.708, 4.277, 7.024], [5.624, 1.138, 3.599], [0.087, 10.9, 6.377], [0.851, 2.74, 0.591], [8.733, 6.731, 3.123], [7.378, 4.818, 8.67], [5.872, 9.017, 2.132]], "O": [[5.464, 0.315, 5.425], [7.468, 7.833, 1.926], [7.271, 5.147, 10.427], [1.611, 10.184, 2.09], [9.347, 0.875, 9.472], [10.123, 3.14, 0.887], [0.82, 3.85, 2.541], [8.599, 3.362, 8.482], [8.591, 4.763, 3.545], [0.726, 9.78, 10.512], [2.145, 1.925, 1.949], [0.333, 2.618, 9.665], [6.095, 6.138, 7.756], [9.157, 6.187, 1.306], [1.503, 1.041, 5.996], [7.04, 8.219, 6.66], [1.756, 4.268, 0.052], [9.727, 1.249, 6.888], [0.075, 3.405, 7.164], [10.162, 10.842, 4.802], [0.619, 0.407, 8.352], [4.774, 10.519, 2.887], [1.173, 5.757, 8.025], [10.138, 9.625, 7.836], [3.597, 5.25, 7.119], [7.669, 1.871, 0.828], [4.67, 8.077, 5.264], [4.932, 1.963, 1.958], [6.26, 4.562, 2.291], [9.322, 8.438, 3.888], [4.567, 2.678, 6.531], [5.216, 1.427, 10.124], [4.947, 7.22, 2.789], [4.366, 7.413, 9.319], [7.829, 10.481, 5.756], [4.751, 9.265, 7.333], [7.396, 0.566, 3.362], [8.553, 6.262, 8.189], [10.358, 7.021, 10.05], [9.495, 10.648, 2.248], [2.509, 6.686, 2.773], [2.589, 3.228, 8.352], [3.476, 0.814, 7.956], [4.296, 5.47, 0.549], [7.114, 4.592, 6.169], [5.685, 3.719, 8.538], [2.364, 7.226, 5.289], [9.427, 6.502, 5.849], [6.715, 9.226, 3.964], [4.846, 5.144, 4.769], [10.977, 8.226, 1.621], [6.595, 0.967, 7.915], [10.711, 6.236, 3.438], [2.151, 8.468, 7.998], [6.616, 10.142, 0.93], [7.171, 6.549, 4.355], [6.706, 8.961, 9.404], [2.289, 1.396, 10.623], [3.19, 10.271, 5.473], [9.143, 9.651, 10.632], [4.39, 8.632, 0.869], [10.94, 0.859, 0.787], [6.293, 2.802, 4.266], [1.873, 4.153, 5.124], [3.609, 1.716, 4.241], [9.585, 2.227, 3.384], [0.937, 9.303, 5.939], [2.3, 7.204, 10.936]], "Ti": [[5.086, 1.85, 8.392], [1.939, 1.579, 8.92], [10.071, 2.294, 8.438], [8.648, 10.167, 3.961], [3.962, 6.745, 4.319], [5.084, 4.417, 6.649], [10.379, 10.409, 9.443], [5.763, 8.019, 8.224], [0.094, 10.036, 1.187], [3.39, 0.899, 5.894], [3.687, 6.954, 1.35], [2.962, 8.699, 6.347], [6.106, 9.529, 5.684], [7.707, 6.462, 6.216], [6.705, 4.597, 3.973]]}}, "structure_relaxed_by_dft": {"cubic_cell_side_angstrom": 11.065, "positions_angstrom": {"Bi": [[3.102, 5.477, 9.74], [0.729, 8.083, 3.781], [10.55, 4.065, 4.242], [7.637, 1.551, 6.17], [7.179, 0.007, 10.058], [0.207, 6.238, 0.832], [5.991, 3.407, 0.526], [2.919, 3.546, 3.169], [3.334, 0.346, 1.192], [8.33, 7.556, 10.725], [10.73, 7.189, 7.768], [2.935, 8.987, 9.811]], "Nb": [[9.168, 1.524, 1.852], [2.104, 4.101, 6.968], [5.578, 1.159, 3.566], [0.053, 10.797, 6.343], [0.764, 2.734, 0.651], [8.694, 6.742, 3.071], [7.497, 4.778, 8.571], [5.835, 9.027, 2.105]], "O": [[5.39, 0.367, 5.426], [7.46, 7.899, 1.896], [7.388, 4.973, 10.353], [1.621, 10.183, 2.026], [9.29, 0.866, 9.364], [10.014, 3.143, 1.025], [0.8, 3.857, 2.579], [8.755, 3.377, 8.206], [8.585, 4.761, 3.536], [0.706, 9.745, 10.479], [2.112, 1.928, 1.951], [0.244, 2.661, 9.75], [6.143, 6.135, 7.728], [9.095, 6.153, 1.283], [1.458, 0.816, 5.765], [7.005, 8.249, 6.626], [1.7, 4.281, 0.111], [9.753, 1.27, 6.753], [0.832, 2.751, 7.389], [10.128, 10.675, 4.776], [0.582, 0.385, 8.315], [4.738, 10.528, 2.876], [1.048, 5.401, 7.722], [10.076, 9.523, 7.823], [3.66, 5.396, 7.19], [7.614, 1.881, 0.793], [4.674, 8.019, 5.277], [4.915, 2.013, 1.963], [6.254, 4.576, 2.287], [9.263, 8.412, 3.883], [4.214, 2.92, 6.478], [5.027, 1.473, 10.099], [4.952, 7.222, 2.753], [4.423, 7.4, 9.409], [7.748, 10.518, 5.744], [4.672, 9.203, 7.369], [7.386, 0.635, 3.294], [8.573, 6.303, 8.163], [10.407, 7.024, 10.022], [9.414, 10.613, 2.264], [2.506, 6.677, 2.752], [2.992, 3.258, 8.704], [3.343, 0.861, 7.812], [4.27, 5.423, 0.541], [7.134, 4.638, 6.124], [5.798, 3.699, 8.375], [2.36, 7.157, 5.249], [9.439, 6.549, 5.832], [6.653, 9.247, 3.959], [4.854, 5.158, 4.758], [10.863, 8.25, 1.655], [6.406, 1.042, 7.888], [10.677, 6.243, 3.424], [2.129, 8.17, 8.038], [6.526, 10.167, 0.882], [7.149, 6.558, 4.319], [6.754, 8.961, 9.336], [2.107, 1.344, 10.597], [3.199, 10.116, 5.43], [9.089, 9.679, 10.621], [4.318, 8.668, 0.87], [10.801, 0.879, 0.842], [6.27, 2.816, 4.32], [1.926, 4.069, 5.101], [3.596, 1.703, 4.202], [9.54, 2.206, 3.511], [0.936, 9.139, 6.018], [2.264, 7.248, 11.001]], "Ti": [[4.882, 1.951, 8.404], [1.867, 1.735, 8.878], [10.146, 2.186, 8.371], [8.565, 10.135, 3.937], [3.97, 6.734, 4.284], [5.123, 4.499, 6.634], [10.36, 10.357, 9.388], [5.74, 7.978, 8.242], [0.069, 10.043, 1.178], [3.337, 0.799, 5.817], [3.676, 6.951, 1.343], [2.923, 8.575, 6.362], [6.037, 9.536, 5.687], [7.721, 6.531, 6.188], [6.719, 4.594, 3.974]]}}, "run_times": ["melt and quench on the learned potential PET-MAD-S 1.6 (with VASP's single points, to correct its pressure), 6 runs (101 to 103 atoms): 7,459 to 9,130 s each on 4 vCPUs (AMD EPYC).", "r²SCAN+rVV10 relaxation in VASP, 6 runs (101 to 103 atoms): 793 to 7,749 s each on 16 vCPUs (AMD EPYC, Intel Xeon).", "r²SCAN response to a field in VASP, 3 runs (101 to 103 atoms): 2,251 to 3,133 s each on 16 vCPUs (AMD EPYC, Intel Xeon).", "r²SCAN response to a field in VASP (again, by damped steps, as the Born charges had missed their sum rule), 3 runs (101 to 103 atoms): 3,525 to 5,137 s each on 16 vCPUs (AMD EPYC).", "r²SCAN+rVV10 force constants in VASP, 3 runs (101 to 103 atoms): 821 to 973 s each on 16 vCPUs (AMD EPYC).", "r²SCAN+rVV10 elastic constants in VASP, 6 runs (101 to 103 atoms): 976 to 2,782 s each on 16 vCPUs (AMD EPYC).", "HSE06 levels in VASP, 4 runs (101 to 103 atoms): 263 to 565 s each on 16 vCPUs (AMD EPYC).", "r²SCAN optical spectrum in VASP, 4 runs (101 to 103 atoms): 601 to 1,271 s each on 16 vCPUs (AMD EPYC).", "r²SCAN response to a field in VASP, with no result: 9,294 s on 16 vCPUs (AMD EPYC)."]}